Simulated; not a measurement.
{"formula": "K2Pd(CO3)2", "space_group": "C2/m", "property": "Bader charges", "method": {"name": "r²SCAN, with Bader's analysis of the density", "program": "our DFT code", "known_error": "In our tests on over 100 crystals, our DFT code's and VASP's mean charges of an element differed by 0.01 e in the median, and by about 0.3 e at most, in perchlorates, where our DFT code's match a calculation with all the electrons."}, "notes": ["Sites are numbered by element in the order of the structure's list, and are given only where an element's atoms differ by 0.05 e or more.", "A Bader charge is not an oxidation state: in a salt it's usually smaller, and in an alloy it also counts how the atoms share the space.", "Our own script averages the atoms' charges, and gives any maximum of the density on a bond between two like atoms of a non-metal or metalloid to those atoms.", "The remaining notes are on the crystal's structure and ground state.", "In our tests on compounds of Rh, Ir, Pd, Pt or Au with oxygen or a halogen, the gap in r²SCAN was typically 30 to 50% narrower than HSE06's, which may itself be too wide."], "values": {"mean_charges_e": {"K": 0.88, "Pd": 0.94, "C": 2.33, "O": -1.23}, "charges_of_unlike_sites_e": {"O1": -1.31, "O2": -1.19}, "mean_basin_volumes_Å3": {"K": 19.4, "Pd": 19.0, "C": 3.0, "O": 15.1}}, "structure": {"cell": {"a": 11.275, "b": 5.004, "c": 6.123, "beta": 115.99}, "sites": [["K", "4i", 0.1937, 0, 0.7035], ["Pd", "2a", 0, 0, 0], ["C", "4i", 0.5014, 0, 0.7694], ["O", "4i", 0.3782, 0, 0.173], ["O", "8j", 0.0685, 0.28, 0.2661]], "relaxed_in": "r²SCAN", "starting_structure": "a calculated one from the Alexandria database"}, "ground_state": {"method": "r²SCAN", "program": "our DFT code", "energy_above_hull_meV_per_atom": 3, "magnetic_order": "none"}, "run_times": {"this_property": ["Our DFT code, r²SCAN single point with Bader charges (11 atoms, 256 k-points): 13 s on 4 vCPUs (AMD EPYC)."]}}